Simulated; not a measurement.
{"formula": "CaH2At2", "space_group": "C2/m", "property": "relaxed structure and formation energy", "method": {"name": "r²SCAN+rVV10", "program": "our DFT code", "known_error": "On layered crystals in our tests, it missed measured formation enthalpies by 0.08 eV per atom and volumes by 1.9% on average."}, "notes": ["A learned potential took the relaxation's first steps, and DFT finished it. No distortion of lower symmetry was looked for, except any that an order of spins or orbitals brings, so the crystal may be unstable against one.", "The values with spin–orbit coupling rest on a further run, with no atom moved. All the others leave it out. In our tests on six compounds, our DFT code and VASP differed by 0.01 eV per atom on average in the coupling's effect on the formation energy.", "The hull is built from a list of measured and predicted phases of these elements, in the same method. Most of those were relaxed by a learned potential and then loosely by DFT, which in a few left the potential's cell as it was.", "The formation energy leaves out zero-point energy, which matters with so much hydrogen.", "Nearly all the compounds of At from which the hull is built are copies of like elements' compounds, so a missing competing phase is likelier than usual.", "Spin–orbit coupling, left out unless a result names it, is strong in At. In our r²SCAN tests it raised four astatides' formation energies by 0.2 eV per At atom, lowered KAtF₄'s by as much, and narrowed the astatides' gaps by up to 0.9 eV.", "Astatine has no stable isotope, so this crystal is radioactive.", "The gap in r²SCAN+rVV10 is typically 20 to 30% too narrow, by our tests.", "With spin–orbit coupling a gap in r²SCAN+rVV10 is usually too narrow, so it needn't be nearer the real one than the gap without."], "values": {"formation_energy_eV_per_atom": -0.932, "energy_above_hull_meV_per_atom": 19, "band_gap_eV": 3.78, "gap_is_direct": false, "least_direct_gap_eV": 4.22, "density_g_per_cm3": 4.8, "volume_Å3_per_atom": 31.99, "magnetic_order": "none", "formation_energy_with_spin_orbit_eV_per_atom": -0.841, "band_gap_with_spin_orbit_eV": 2.86, "least_direct_gap_with_spin_orbit_eV": 3.31, "dimensions_of_bonding": 2, "is_polar": false, "nearest_neighbours_Å": {"H–H": 0.74, "Ca–At": 3.23}, "neighbours": {"Ca": "6 At at 3.23 Å [CaAt₆ octahedron]", "H": "1 H at 0.74 Å", "At": "3 Ca at 3.23 Å"}, "lowest_mixture_of_other_formulas": [{"formula": "CaAt2", "space_group": "P-3m1", "share_of_atoms": 0.6, "formation_energy_eV_per_atom": -1.583, "structure_is_by_analogy": true}, {"formula": "H2", "space_group": "I4/mmm", "share_of_atoms": 0.4, "formation_energy_eV_per_atom": -0.004, "structure_is_from": "the Materials Project"}], "energy_above_that_mixture_meV_per_atom": 19}, "structure": {"cell": {"a": 7.887, "b": 4.565, "c": 8.885, "beta": 90.34}, "sites": [["Ca", "2a", 0, 0, 0], ["H", "4i", 0.0424, 0, 0.5187], ["At", "4i", 0.3325, 0, 0.7899]], "relaxed_in": "r²SCAN+rVV10", "before_relaxation": {"source": "a guess, made by putting other elements into another crystal's structure, with its cell estimated from like compounds, by learned potentials and a fit to DFT's volumes", "space_group": "P-1", "cell": {"a": 4.665, "b": 4.667, "c": 9.556, "alpha": 90.52, "beta": 90.08, "gamma": 119.96}, "sites": [["Ca", "1a", 0, 0, 0], ["H", "2i", 0.0279, 0.091, 0.5038], ["At", "2i", 0.3298, 0.6613, 0.7957]]}}, "notes_on_the_results": {"notes": ["The crystal's relaxation began in space group P-1 with 5 atoms in the primitive cell, and ended within 0.03 Å of the higher symmetry of space group C2/m.", "The strongest bonds, judged by their lengths, form layers and separate H₂ groups, and the shortest contact between those is H–At at 3.31 Å.", "The formation energy is relative to fcc Ca, H₂ molecules and solid At₂ (a calculated form, as the solid has never been made).", "No other structure of this formula was found to lie lower.", "No moments survive from a start with parallel spins.", "The band gap is indirect, from Γ to the zone-boundary point k = (1, 0, −0.5). The least direct gap lies at the zone-boundary point k = (0, 0, 0.5). Here k is in the reciprocal axes of the conventional cell."]}, "run_times": {"relaxation_and_ground_state": ["The learned potential PET-MAD, first guess at the structure, which DFT may not use (5 atoms): 12 s on 4 vCPUs (Intel Xeon).", "Our DFT code, r²SCAN+rVV10 single point, 2 runs (5 atoms, 50 k-points): 15 s and 55 s (spin-polarised) on 4 vCPUs (Intel Xeon).", "Our DFT code, r²SCAN+rVV10 relaxation, unconverged (5 atoms, 50 k-points, 30 steps): 8.3 min on 4 vCPUs (Intel Xeon).", "Our DFT code, r²SCAN+rVV10 relaxation, unconverged, 2 runs (5 atoms): 1.8 min (60 k-points, 41 steps) and 1.8 min (256 k-points, 30 steps) on 16 vCPUs (AMD EPYC).", "Our DFT code, r²SCAN+rVV10 relaxation (5 atoms, 60 k-points, 3 steps): 47 s on 4 vCPUs (Intel Xeon).", "Our DFT code, r²SCAN+rVV10 relaxation (5 atoms, 256 k-points, 2 steps): 10 s on 16 vCPUs (AMD EPYC).", "Our DFT code, r²SCAN+rVV10 single point with band energies (5 atoms, 60 k-points, bands at 226 k-points): 5 s on 16 vCPUs (AMD EPYC).", "Our DFT code, r²SCAN+rVV10 single point with band energies (5 atoms, 60 k-points, bands at 51 k-points): 27 s on 4 vCPUs (Intel Xeon).", "Our DFT code, r²SCAN+rVV10+SOC single point with band energies, 2 runs (5 atoms, 50 k-points): 10 s (bands at 12 k-points) and 70 s (with a search for the band edges over many further k-points) on 16 vCPUs (AMD EPYC).", "Together these used 2.1 vCPU-hours."]}}